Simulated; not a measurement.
{"formula": "Mn2ZrAl", "space_group": "Fm-3m", "property": "Bader charges", "method": {"name": "r²SCAN, with Bader's analysis of the density", "program": "our DFT code", "known_error": "In our tests on over 100 crystals, our DFT code's and VASP's mean charges of an element differed by 0.01 e in the median, and by about 0.3 e at most, in perchlorates, where our DFT code's match a calculation with all the electrons."}, "notes": ["A Bader charge is not an oxidation state: in a salt it's usually smaller, and in an alloy it also counts how the atoms share the space.", "Our own script averages the atoms' charges, and gives any maximum of the density on a bond between two like atoms of a non-metal or metalloid to those atoms.", "Electrons between the atoms, as in an electride, count as an atom's unless the density has a maximum there.", "The remaining notes are on the crystal's structure and ground state.", "r²SCAN can give a metal moments that are too large, or that the real one lacks, and can choose the wrong order.", "r²SCAN's large moments on Mn made several metals' volumes over 5% too large in our tests."], "values": {"mean_charges_e": {"Mn": -0.53, "Zr": 0.94, "Al": 0.13}, "mean_basin_volumes_Å3": {"Mn": 17.0, "Zr": 15.6, "Al": 15.0}}, "structure": {"cell": {"a": 6.365}, "sites": [["Mn", "8c", 0.25, 0.25, 0.25], ["Zr", "4a", 0, 0, 0], ["Al", "4b", 0.5, 0.5, 0.5]], "relaxed_in": "r²SCAN", "starting_structure": "a calculated one from the Open Quantum Materials Database"}, "ground_state": {"method": "r²SCAN", "program": "our DFT code", "energy_above_hull_meV_per_atom": 114, "magnetic_order": "ferrimagnetic"}, "run_times": {"this_property": ["Our DFT code, r²SCAN single point with Bader charges (4 atoms, 15×15×15 k-mesh, spin-polarised): 25 s on 4 vCPUs (Intel Xeon)."]}}